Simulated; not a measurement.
{"formula": "Cs2UCl6", "space_group": "P-3m1", "property": "infrared spectrum", "method": {"name": "r²SCAN+U (U = 1 eV on uranium), from the harmonic vibrations at Γ and the Born charges, with those charges from Berry phases, and with the electronic permittivity in HSE06", "program": "dft", "known_error": "In our tests of r²SCAN on 200 measured infrared and Raman lines of 41 crystals, half of the frequencies were within 1.6% and nine in ten within 7%, soft ones worst, but no intensity was compared with a measurement; none of those tests was on a magnet."}, "notes": ["In our tests HSE06's electronic permittivity was 5% below the measured one in MnO, and 7 to 25% below PBEsol+U's in four oxides.", "By symmetry, the optical modes are 3A1g + 4Eg, seen in Raman spectra alone; 3A2u + 4Eu, seen in infrared spectra alone; and A1u + A2g, seen in neither.", "Only a few kinds of bond are examined in naming a mode's motion, so it may also stretch others.", "The lines are at their harmonic, transverse frequencies. Stability away from Γ wasn't calculated. Intensities are areas, averaged over directions and for a mole of the formula as it's written. A relative one has the largest as 100, and is null where symmetry forbids the line. Brackets give the direction of the field that is absorbed. Only the main shares of the kinetic energy are given.", "The values leave out spin–orbit coupling.", "The remaining notes are on the crystal's structure and ground state.", "The ground state's moments on uranium are the spins alone, without the orbital moments that spin–orbit coupling brings. The real moments on uranium, and their order, may be quite different, or they may vanish.", "In our tests on UO₂, CeO₂ and CeF₃, the gap in r²SCAN+U was about 1 to 3 eV too narrow (against the measured gaps in Chen and Kaltsoyannis, J. Phys. Chem. C 126, 11426, 2022; Lukens et al., Chemical Science, 2023; and Itoh et al., Journal of Luminescence, 2009).", "With spin–orbit coupling a gap in r²SCAN+U is usually too narrow, so it needn't be nearer the real one than the gap without.", "r²SCAN+U can choose the wrong magnetic order, or give one to a crystal that really has none."], "caution": "The crystal's structure or ground state is in some doubt; see the notes after the results.", "values": {"infrared_active_lines": 7, "strongest_line_cm-1": 255, "its_intensity_km_per_mol": 596, "total_intensity_km_per_mol": 1116, "highest_polar_longitudinal_frequency_cm-1": 294, "lines": [{"frequency_cm-1": 38, "symmetry": "A2g", "relative_intensity": null, "raman_active": false, "kinetic_energy": "Cl 100%", "motion": "turns UCl₆ groups"}, {"frequency_cm-1": 43, "symmetry": "A1g", "relative_intensity": null, "raman_active": true, "kinetic_energy": "Cs 100%"}, {"frequency_cm-1": 45, "symmetry": "Eg", "relative_intensity": null, "raman_active": true, "kinetic_energy": "Cs 78%, Cl 22%"}, {"frequency_cm-1": 47, "symmetry": "A2u (∥ c)", "relative_intensity": 5, "raman_active": false, "kinetic_energy": "Cs 62%, U 25%"}, {"frequency_cm-1": 54, "symmetry": "Eu (⊥ c)", "relative_intensity": 17, "raman_active": false, "kinetic_energy": "Cs 63%, Cl 20%, U 18%"}, {"frequency_cm-1": 54, "symmetry": "Eg", "relative_intensity": null, "raman_active": true, "kinetic_energy": "Cl 78%, Cs 22%", "motion": "turns UCl₆ groups"}, {"frequency_cm-1": 91, "symmetry": "A1u", "relative_intensity": null, "raman_active": false, "kinetic_energy": "Cl 100%", "motion": "bends UCl₆ groups"}, {"frequency_cm-1": 94, "symmetry": "Eu (⊥ c)", "relative_intensity": 0, "raman_active": false, "kinetic_energy": "Cl 99%", "motion": "bends UCl₆ groups"}, {"frequency_cm-1": 97, "symmetry": "A2u (∥ c)", "relative_intensity": 8, "raman_active": false, "kinetic_energy": "Cl 77%, U 22%", "motion": "bends UCl₆ groups"}, {"frequency_cm-1": 108, "symmetry": "Eu (⊥ c)", "relative_intensity": 14, "raman_active": false, "kinetic_energy": "Cl 73%, U 27%", "motion": "bends UCl₆ groups"}, {"frequency_cm-1": 116, "symmetry": "Eg", "relative_intensity": null, "raman_active": true, "kinetic_energy": "Cl 100%", "motion": "bends UCl₆ groups"}, {"frequency_cm-1": 127, "symmetry": "A1g", "relative_intensity": null, "raman_active": true, "kinetic_energy": "Cl 100%", "motion": "bends UCl₆ groups"}, {"frequency_cm-1": 220, "symmetry": "Eg", "relative_intensity": null, "raman_active": true, "kinetic_energy": "Cl 100%", "motion": "stretches U–Cl antisymmetrically"}, {"frequency_cm-1": 255, "symmetry": "Eu (⊥ c)", "relative_intensity": 100, "raman_active": false, "kinetic_energy": "Cl 78%, U 22%", "motion": "stretches U–Cl antisymmetrically"}, {"frequency_cm-1": 264, "symmetry": "A2u (∥ c)", "relative_intensity": 43, "raman_active": false, "kinetic_energy": "Cl 80%, U 20%", "motion": "stretches U–Cl antisymmetrically"}, {"frequency_cm-1": 301, "symmetry": "A1g", "relative_intensity": null, "raman_active": true, "kinetic_energy": "Cl 100%", "motion": "stretches U–Cl symmetrically"}]}, "structure": {"cell": {"a": 7.533, "c": 6.126}, "sites": [["Cs", "2d", "1/3", "2/3", 0.2669], ["U", "1a", 0, 0, 0], ["Cl", "6i", 0.1673, 0.8327, 0.7597]], "relaxed_in": "r²SCAN+U (U = 1 eV on uranium)", "starting_structure": "a measured one from the Crystallography Open Database"}, "ground_state": {"method": "r²SCAN+U", "program": "dft", "energy_above_hull_meV_per_atom": 0, "magnetic_order": "ferromagnetic", "kind_of_order_is_decided_in_this_method": false}, "notes_on_the_results": {"notes": ["The Born charges, as means over directions and each element's atoms, are 1.37 for Cs, 4.02 for U and −1.13 for Cl. A line's dipole needn't follow from the mean Born charges, since their principal values run from −2.04 to −0.63 for Cl.", "The remaining notes are on the crystal's structure and ground state.", "The magnetic order is undecided, since the lowest states are too close to rank with confidence.", "The gap depends on the order: in r²SCAN+U and on the same k-points, another state, with opposed spins and no net moment, has a gap that is 0.09 eV wider."]}, "run_times": {"this_property": ["r²SCAN+U finite-difference Γ-point phonons with their ground state (9 atoms, 60 k-points, spin-polarised): 4.5 min on 16 vCPUs (AMD EPYC).", "r²SCAN+U single point with Berry-phase polarisation, 6 runs (9 atoms, 80 k-points, spin-polarised): 45 s to 2.2 min each on 4 vCPUs (AMD EPYC), summing to 10 min.", "r²SCAN+U single point with Berry-phase polarisation, 2 runs (9 atoms, 80 k-points, spin-polarised): 54 to 56 s each on 16 vCPUs (AMD EPYC).", "HSE06 single point (9 atoms, 18 k-points, spin-polarised): 76 s on 16 vCPUs (AMD EPYC).", "HSE06 DFPT permittivity and Born charges with their ground state (9 atoms, 18 k-points, 32-point k-mesh for the field's response in a reduced basis, 288-point k-mesh for the sum of the electric susceptibility, 2×2×2 k-mesh for the exact exchange in that response, spin-polarised): 37 min on 32 vCPUs (AMD EPYC).", "Together these used 22 vCPU-hours."]}}